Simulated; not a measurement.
{"formula": "HfRuZn4", "space_group": "F-43m", "property": "orbital make-up of the electronic states", "method": {"name": "r²SCAN, with Löwdin's projections of the states", "program": "our DFT code", "known_error": "In our tests on 61 crystals, our DFT code and VASP agreed within 0.05 eV on a centre and 1 point on a share nine times in ten, but another choice of orbitals often changes a share by 10 to 60% of itself, and typically moves a centre by 0.1 eV, or by 0.3 for an early metal's d and 0.7 for a metal's p."}, "notes": ["Our DFT code projects the states on free atoms' orbitals, made orthogonal by Löwdin's method, and our own script averages over energy, so counts and shares are approximate.", "A shell's centre is the mean energy of the middle 80% of its filled states, over all its element's atoms, and its marks are the means around their 10% and 90% points. Its count includes its share of the bonds, so a formally empty shell has one too.", "In our tests against measurement (in arXiv:1505.05245 and arXiv:2007.11150), r²SCAN put the d states of Zn and Cd 1.6 to 3.2 eV too high.", "Energies are from the valence-band top, and states are counted down to −12 eV, or −17 for Hf 5d and Zn 3d. A shell may have gaps between its marks, so its centre is a mean and needn't be a level. Weight in a distant band can pull a mark far out, and the centre too.", "The shares of the highest filled and the lowest empty state are means over any states that are degenerate with them. Those within 0.3 eV can differ, since a flatter band nearby can outweigh that state.", "These states are calculated without spin–orbit coupling, which would split Hf 5d.", "The remaining notes are on the crystal's structure and ground state.", "In an intermetallic compound, boride, carbide or silicide of a transition metal, the gap in r²SCAN can be too wide as well as too narrow."], "caution": "Some of these results are doubtful; see the notes after them.", "structure": {"cell": {"a": 6.984}, "sites": [["Hf", "4a", 0, 0, 0], ["Ru", "4c", 0.25, 0.25, 0.25], ["Zn", "16e", 0.6244, 0.6244, 0.6244]], "relaxed_in": "r²SCAN", "starting_structure": "a calculated one from the Open Quantum Materials Database"}, "values": {"filled_shells": {"Hf 5d": {"electrons_per_atom": 3.5, "centre_eV": -2.84, "lower_mark_eV": -7.3, "upper_mark_eV": -1.3}, "Ru 4d": {"electrons_per_atom": 7.7, "centre_eV": -2.2, "lower_mark_eV": -4.2, "upper_mark_eV": -1.1}, "Zn 3d": {"electrons_per_atom": 9.9, "centre_eV": -7.99, "lower_mark_eV": -8.7, "upper_mark_eV": -7.3}}, "shares_within_0.3_eV_of_the_valence_band_top_percent": {"Ru 4d": 34, "Hf 5d": 24, "Zn 3d": 2, "the rest": 40}, "shares_within_0.3_eV_of_the_conduction_band_bottom_percent": {"Hf 5d": 63, "Ru 4d": 9, "Zn 3d": 2, "the rest": 25}, "shares_of_the_highest_filled_state_percent": {"Hf 5d": 31, "Ru 4d": 26, "Zn 3d": 1, "the rest": 41}, "shares_of_the_lowest_empty_state_percent": {"Hf 5d": 53, "Zn 3d": 3, "the rest": 44}}, "ground_state": {"method": "r²SCAN", "program": "our DFT code", "energy_above_hull_meV_per_atom": 0, "magnetic_order": "none"}, "notes_on_the_results": {"notes": ["The rest of the states lies in shells that aren't named, such as most elements' outer s, or in no orbital, as between the atoms. At the valence-band top and lowest empty state it is so large that the named shells are a poor description. Most metals' empty p shells aren't projected on, so their neighbours' counts and shares take in part of that weight."]}, "run_times": {"this_property": ["Our DFT code, r²SCAN single point with density of states (6 atoms, 7×7×7 k-mesh, 14×14×14 k-mesh for the density of states): 19 s on 4 vCPUs (AMD EPYC)."]}}